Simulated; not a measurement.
{"material": "P4₁2₁2 Ti₅Si₄(001) on P-6m2 MoP(10-10)", "family": "joints between two conductors", "design": {"substrate": "MoP", "film": "Ti5Si4", "fit": 1}, "method": "One abrupt interface between two stoichiometric slabs in vacuum, at 0 K, with the film strained to the substrate. Indices are on the axes of each space group's standard setting. Each crystal was relaxed beforehand in r²SCAN+rVV10 in VASP. The learned potential PET-MAD ranked its faces and endings, and with D3 chose the arrangement, and but for magnetic metals and some other magnets set the film's thinning and inner displacements and each slab's far face, which DFT holds as they are. r²SCAN+rVV10 in our DFT code (PAW, 480 eV, dipole correction) relaxed up to 6 Å on each side of the interface, and the same atoms of each slab alone, for up to three pairs of endings. The values are those of the pair with the highest work of separation less the cost of its two cuts, which is the potential's less what the bare slabs gain in DFT.", "check_against_measurements": {"summary": "The works were compared with published values for 30 pairs. The 6 pairs of solid elements, whose values rest on estimated surface energies, were 0.27 J/m² off (root mean square), but the 24 of a metal on a carbide, nitride or boride, mostly measured as liquid drops and then raised by 28% (the median by which the solid metals' calculated surface energies exceed their liquids' measured surface tensions), were 1.3 J/m² too high on average, and their differences hardly beat predicting none (1.15 against 1.26 J/m²). The work functions of 41 faces, nearly all of elements, were 0.31 eV off, and 0.11 eV too low on average. Works between other compounds, and the distance, are unchecked. About a fifth of the library was added after this comparison: most of its magnets, ordered alloys and semimetals, every crystal of over 24 atoms, and those with Pr, Nd or a noble gas.", "properties": {"work of separation": {"bar": "missed, with an error in a change of 1.18 J/m², against a bar of 0.45 and 1.44 for predicting no change", "least_change_taken_as_resolved": "1.45 J/m²"}, "contact potential": {"bar": "missed, with an error in a change of 0.41 eV, against a bar of 0.30 and 0.82 for predicting no change", "least_change_taken_as_resolved": "0.45 eV"}}}, "warnings": ["Only those faces of Ti₅Si₄ that have small cells were tried, so it may have one of lower energy.", "Nothing tests how far the two crystals would react in time, or whether this interface could be grown. Other faces, endings or oxygen contents can give very different values."], "substrate": {"formula": "MoP", "space_group": "P-6m2", "lattice_lengths_A": [3.229, 3.229, 3.18], "face": "(10-10)", "cells_in_the_ending": 1, "outer_planes_before_relaxing": "P, Mo at 0.9 Å, P at 2.8 Å", "on_the_relaxed_bare_face": "each element's outermost atom lies at a depth of 0.0 Å for P and 1.0 Å for Mo", "bare_work_function_eV": 5.4}, "film": {"formula": "Ti5Si4", "space_group": "P4_12_12", "lattice_lengths_A": [6.679, 6.679, 12.144], "face": "(001)", "cells_in_the_ending": 1, "outer_planes_before_relaxing": "Ti, Si₂ at 0.5 Å, Ti₂ at 1.1 Å, Si₂ at 1.8 Å", "on_the_relaxed_bare_face": "each element's outermost atom lies at a depth of 0.0 Å for Si and 0.2 Å for Ti", "note": "The lattice lengths are the unstrained crystal's, and the bare levels the strained film's.", "bare_work_function_eV": 4.41}, "fit": "1 cell of Ti₅Si₄(001) on 4 of MoP(10-10), with [010] along [0001], in 41.1 Å² and 76 atoms; the film is strained by −3.3% and −4.8% in the plane and +2.1% along its normal", "values": {"work_of_separation_J_per_m2": 3.2, "shortest_distance_across_A": 2.23, "contact_potential_eV": -0.99}, "standard_errors": {"work_of_separation_J_per_m2": 0.04, "contact_potential_eV": 0.2, "shortest_distance_across_A": 0.01}, "definitions": {"work_of_separation_J_per_m2": "The energy to part the interface into two relaxed slabs, with the film still strained.", "shortest_distance_across_A": "The shortest distance between an atom of the substrate and one of the film.", "contact_potential_eV": "The film's work function less the substrate's, on the bare faces that join.", "standard_errors": "Rough allowances for tied endings, a field in a slab, charge in r²SCAN's bands or a semimetal's gap on the k-mesh. They aren't statistical, and leave out the method's own error."}, "search": ["the learned potential PET-MAD, with D3's dispersion, relaxed 30 placings of 3 pairs of endings, and has a work of separation of 3.59 J/m² for this one", "MoP ends, before relaxing and in one cell of its face, in P, Mo at 0.9 Å, P at 2.8 Å", "Ti₅Si₄ ends, before relaxing and in one cell of its face, in Ti, Si₂ at 0.5 Å, Ti₂ at 1.1 Å, Si₂ at 1.8 Å", "Ti₅Si₄ is chiral, and the search may have laid it in either hand"], "other_endings": ["in the same DFT with Ti₅Si₄ ending in Si, Ti at 0.4 Å, Ti at 0.8 Å, Ti at 1.2 Å (the cut goes through a plane of Si₂, and leaves it partly filled, with Si), which ranks 0.04 J/m² behind: contact potential −1.39 eV and work of separation 3.27 J/m², with a bare work function of 4.01 eV for Ti₅Si₄ and Si–P nearest across (its joined cell's furthest atom, of P, moved 0.35 Å)", "in the same DFT with Ti₅Si₄ ending in Ti, Ti at 0.4 Å, Si₂ at 0.9 Å, Ti₂ at 1.5 Å, which ranks 0.33 J/m² behind: contact potential −1.92 eV and work of separation 2.86 J/m², with a bare work function of 3.49 eV for Ti₅Si₄ and Ti–P nearest across (its joined cell's furthest atom, of Si, moved 0.43 Å)", "another pair of endings ties with the first, in this ranking or in the potential's alone, so its values could have come first"], "bonding": "shortest distance across 2.23 Å (Si–P, the film's atom first); contacts within 1.17 times their covalent radii and 0.7 Å of both atoms' shortest: Si–P 4.9 per nm² at 2.23–2.26 Å, Ti–P 14.6 per nm² at 2.35–2.63 Å, Si–Mo 2.4 per nm² at 2.86 Å", "structure": {"cell_A": [[6.36, 0.0, 0.0], [0.0, 6.458, 0.0], [0.0, 0.0, 38.4]], "symbols": "Mo P Mo P Mo P Mo P Mo P Mo P Mo P Mo P Mo P Mo P Mo P Mo P Mo P Mo P Mo P Mo P Mo P Mo P Mo P Mo P Ti Ti Si Si Ti Ti Si Si Ti Ti Ti Si Si Ti Ti Si Si Ti Ti Ti Si Si Ti Ti Si Si Ti Ti Ti Si Si Ti Ti Si Si Ti", "substrate_atoms": 40, "positions_from_the_learned_potential_A": [[6.36, 3.23, 6.67], [1.59, 1.61, 7.37], [6.36, 1.61, 9.28], [1.59, 0.0, 10.2], [0.0, 3.23, 12.07], [1.59, 1.61, 13.0], [0.0, 1.62, 14.86], [1.59, 6.46, 15.77], [6.34, 0.02, 17.63], [1.64, 1.55, 18.55], [6.36, 6.46, 6.67], [1.59, 4.84, 7.37], [6.36, 4.84, 9.28], [1.59, 3.23, 10.2], [0.0, 6.46, 12.07], [1.59, 4.84, 13.0], [0.0, 4.84, 14.86], [1.59, 3.23, 15.78], [0.02, 3.2, 17.66], [1.53, 4.88, 18.58], [3.18, 3.23, 6.67], [4.77, 1.61, 7.37], [3.18, 1.61, 9.28], [4.77, 0.0, 10.2], [3.18, 3.23, 12.07], [4.77, 1.61, 13.0], [3.18, 1.62, 14.84], [4.77, 0.0, 15.77], [3.19, 6.44, 17.59], [4.73, 1.65, 18.6], [3.18, 6.46, 6.67], [4.77, 4.84, 7.37], [3.18, 4.84, 9.28], [4.77, 3.23, 10.2], [3.18, 6.46, 12.07], [4.77, 4.84, 13.0], [3.18, 4.84, 14.85], [4.77, 3.23, 15.78], [3.18, 3.24, 17.61], [4.83, 4.82, 18.58], [5.27, 2.79, 31.73], [0.96, 0.74, 31.12], [5.59, 5.26, 31.27], [2.84, 2.5, 30.98], [4.24, 0.64, 30.31], [1.02, 3.91, 30.22], [2.3, 5.83, 29.54], [6.03, 2.01, 29.46], [4.2, 3.92, 29.22], [6.27, 6.01, 28.73], [1.99, 1.67, 28.28], [3.91, 6.2, 27.91], [0.08, 3.6, 27.79], [1.94, 4.95, 27.17], [5.12, 1.68, 27.12], [3.27, 3.04, 26.54], [0.7, 0.41, 26.4], [5.18, 4.94, 26.02], [3.08, 0.6, 25.62], [1.0, 2.71, 25.16], [2.9, 4.63, 24.82], [5.46, 0.76, 24.71], [4.19, 2.69, 24.15], [1.03, 5.91, 24.08], [6.05, 4.07, 23.41], [2.33, 1.42, 23.28], [4.14, 5.89, 22.92], [2.04, 3.79, 22.46], [6.32, 1.69, 22.36], [4.48, 3.49, 21.76], [1.77, 6.26, 21.7], [6.33, 4.85, 20.63], [3.13, 1.65, 20.62], [5.26, 0.51, 20.49], [0.93, 2.71, 20.31], [3.19, 4.92, 20.23]], "relaxed_positions_A": [[6.36, 3.23, 6.67], [1.59, 1.61, 7.37], [6.36, 1.61, 9.28], [1.59, 0.0, 10.2], [0.0, 3.23, 12.07], [1.59, 1.61, 13.0], [0.0, 1.62, 14.87], [1.59, 6.46, 15.78], [6.35, 0.0, 17.65], [1.67, 1.57, 18.59], [6.36, 6.46, 6.67], [1.59, 4.84, 7.37], [6.36, 4.84, 9.28], [1.59, 3.23, 10.2], [0.0, 6.46, 12.07], [1.59, 4.84, 13.0], [0.0, 4.84, 14.87], [1.59, 3.22, 15.8], [0.02, 3.2, 17.68], [1.55, 4.85, 18.6], [3.18, 3.23, 6.67], [4.77, 1.61, 7.37], [3.18, 1.61, 9.28], [4.77, 0.0, 10.2], [3.18, 3.23, 12.07], [4.77, 1.61, 13.0], [3.18, 1.61, 14.85], [4.78, -0.0, 15.77], [3.19, 6.42, 17.6], [4.71, 1.61, 18.62], [3.18, 6.46, 6.67], [4.77, 4.84, 7.37], [3.18, 4.84, 9.28], [4.77, 3.23, 10.2], [3.18, 6.46, 12.07], [4.77, 4.84, 13.0], [3.18, 4.84, 14.87], [4.77, 3.22, 15.8], [3.18, 3.24, 17.64], [4.82, 4.83, 18.6], [5.24, 2.81, 31.83], [0.94, 0.76, 31.22], [5.57, 5.27, 31.37], [2.81, 2.51, 31.08], [4.21, 0.65, 30.41], [0.99, 3.92, 30.33], [2.27, 5.84, 29.64], [6.0, 2.03, 29.56], [4.17, 3.93, 29.32], [6.24, 6.03, 28.84], [1.96, 1.69, 28.38], [3.88, 6.22, 28.02], [0.05, 3.62, 27.9], [1.91, 4.97, 27.28], [5.09, 1.69, 27.22], [3.24, 3.05, 26.64], [0.67, 0.42, 26.51], [5.15, 4.95, 26.13], [3.05, 0.62, 25.72], [0.96, 2.71, 25.26], [2.88, 4.64, 24.92], [5.42, 0.77, 24.81], [4.17, 2.72, 24.23], [1.01, 5.94, 24.17], [6.03, 4.1, 23.51], [2.31, 1.43, 23.37], [4.12, 5.91, 23.0], [2.04, 3.8, 22.53], [6.28, 1.69, 22.5], [4.48, 3.54, 21.84], [1.77, 6.27, 21.79], [6.35, 4.85, 20.63], [3.13, 1.69, 20.72], [5.35, 0.59, 20.53], [0.79, 2.59, 20.37], [3.19, 4.96, 20.28]], "largest_force_eV_per_A": 0.037}, "run_times": ["structure search with the learned potential PET-MAD and D3 (76 atoms): 151 s on 16 vCPUs (AMD EPYC).", "r²SCAN+rVV10 relaxation of a slab in our DFT code, 7 runs (36 to 76 atoms): 48 to 432 s each on 16 vCPUs (AMD EPYC, Intel Xeon).", "r²SCAN+rVV10 single point of a slab in our DFT code, 7 runs (36 to 76 atoms): 33 to 271 s each on 16 vCPUs (AMD EPYC, Intel Xeon)."]}